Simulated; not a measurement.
{"formula": "PbMn3Br8", "space_group": "R-3m", "property": "orbital make-up of the electronic states", "method": {"name": "r²SCAN+U+rVV10 (U = 1.7 eV on Mn), with Löwdin's projections of the states", "program": "our DFT code", "known_error": "In our tests on eleven compounds of Cr to Ni, VASP's U, which acts on other orbitals than our DFT code's, gave the d states 1 to 9 points more of the valence edge, in one made the lowest empty state another band's, and moved the d states' centre up by up to 0.4 eV and the anion's p down by up to 0.6 in the five where those were compared, while another choice of orbitals often changes a share by 10 to 60% of itself."}, "notes": ["Our DFT code projects the states on free atoms' orbitals, made orthogonal by Löwdin's method, and our own script averages over energy, so counts and shares are approximate.", "A shell's centre is the mean energy of the middle 80% of its filled states, over all its element's atoms, and its marks are the means around their 10% and 90% points. Its count includes its share of the bonds, so a formally empty shell has one too.", "Energies are from the valence-band top, and states are counted down to −12 eV, or −17 for Pb 6s, Pb 6p and Br 4p. A shell may have gaps between its marks, so its centre is a mean and needn't be a level. Weight in a distant band can pull a mark far out, and the centre too.", "The U lowers the filled states of the shell that it acts on and raises the empty ones, so these figures depend on its size.", "The shares of the highest filled and the lowest empty state are means over any states that are degenerate with them. Those within 0.3 eV can differ, since a flatter band nearby can outweigh that state.", "The rest of the states lies in shells that aren't named, such as most elements' outer s, or in no orbital, as between the atoms. Most metals' empty p shells aren't projected on, so their neighbours' counts and shares take in part of that weight.", "These states are calculated without spin–orbit coupling, which would split Br 4p and Pb 6p.", "The remaining notes are on the crystal's structure and ground state.", "In our tests on five chlorides and bromides, the gap in r²SCAN with a U was up to 1.5 eV too narrow.", "With spin–orbit coupling a gap in r²SCAN+U+rVV10 is usually too narrow, so it needn't be nearer the real one than the gap without.", "r²SCAN+U+rVV10 can choose the wrong magnetic order, or give one to a crystal that really has none."], "values": {"filled_shells": {"Pb 6s": {"electrons_per_atom": 2.0, "centre_eV": -6.38, "lower_mark_eV": -8.2, "upper_mark_eV": -0.3}, "Pb 6p": {"electrons_per_atom": 1.5, "centre_eV": null, "lower_mark_eV": null, "upper_mark_eV": -1.8}, "Mn 3d": {"electrons_per_atom": 5.2, "centre_eV": -3.54, "lower_mark_eV": -4.3, "upper_mark_eV": -1.5}, "Br 4p": {"electrons_per_atom": 5.5, "centre_eV": -2.26, "lower_mark_eV": -4.0, "upper_mark_eV": -0.7}}, "shares_within_0.3_eV_of_the_valence_band_top_percent": {"Br 4p": 78, "Pb 6s": 18, "Mn 3d": 3, "the rest": 1}, "shares_within_0.3_eV_of_the_conduction_band_bottom_percent": {"Mn 3d": 84, "Pb 6p": 3, "Br 4p": 2, "the rest": 11}, "shares_of_the_highest_filled_state_percent": {"Br 4p": 79, "Pb 6s": 18, "Mn 3d": 2}, "shares_of_the_lowest_empty_state_percent": {"Mn 3d": 88, "Br 4p": 1, "the rest": 11}}, "structure": {"cell": {"a": 8.039, "c": 18.783}, "sites": [["Pb", "3a", 0, 0, 0], ["Mn", "9e", 0.5, 0, 0], ["Br", "6c", 0, 0, 0.2535], ["Br", "18h", 0.1521, 0.8479, 0.5841]], "relaxed_in": "r²SCAN+U+rVV10 (U = 1.7 eV on Mn)", "starting_structure": "a calculated one from the Alexandria database"}, "ground_state": {"method": "r²SCAN+U+rVV10", "program": "our DFT code", "energy_above_hull_meV_per_atom": 38, "magnetic_order": "antiferromagnetic"}, "notes_on_the_results": {"notes": ["Part of Pb 6p lies far down, among the s bands, which pull its lower mark down to −14.5 eV, and can pull its centre too, which comes out at −4.51 eV, so neither is given as a value.", "The remaining notes are on the crystal's structure and ground state.", "The crystal's relaxation began in space group C2/m with 12 atoms in the primitive cell, and ended within 0.03 Å of the higher symmetry of space group R-3m."]}, "run_times": {"this_property": ["Our DFT code, r²SCAN+U+rVV10 single point with density of states (24 atoms, 4×4×4 k-mesh, 8×8×8 k-mesh for the density of states, spin-polarised): 2.4 min on 16 vCPUs (Intel Xeon)."]}}